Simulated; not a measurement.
{"formula": "Cs3Sc3ZrS8", "space_group": "R-3m", "property": "band gap", "method": {"name": "HSE06, without phonons or spin–orbit coupling, but for the values that name the coupling", "program": "dft", "known_error": "In our tests on 150 semiconductors to which it gave 1 to 4 eV, HSE06 missed the measured gap by 0.3 eV on average, and was up to about 1 eV too narrow in ionic ones."}, "values": {"band_gap_eV": 2.3, "gap_type": "direct", "valence_top_at": "Γ", "conduction_bottom_at": "Γ", "least_direct_gap_eV": 2.3, "band_gap_with_spin_orbit_eV": 2.26}, "structure": {"cell": {"a": 7.566, "c": 24.239}, "sites": [["Cs", "9d", 0.5, 0, 0.5], ["Sc", "9e", 0.5, 0, 0], ["Zr", "3a", 0, 0, 0], ["S", "6c", 0, 0, 0.2759], ["S", "18h", 0.1657, 0.8343, 0.0581]], "relaxed_in": "r²SCAN+rVV10", "starting_structure": "a calculated one from the Alexandria database"}, "ground_state": {"method": "r²SCAN+rVV10", "program": "dft", "energy_above_hull_meV_per_atom": 10, "band_gap_eV": 1.68, "magnetic_order": "none"}, "notes_on_the_results": {"notes": ["The gap with spin–orbit coupling is HSE06's, less the 0.04 eV that the coupling takes from the gap in r²SCAN on this structure."]}, "run_times": {"this_property": ["HSE06 single point with band energies (15 atoms, 25 k-points, bands at 2 k-points): 19 s on 16 vCPUs (Intel Xeon).", "r²SCAN single point, 2 runs (15 atoms): 9 s (25 k-points) and 20 s (100 k-points) on 4 vCPUs (Intel Xeon).", "r²SCAN single point with band energies (15 atoms, 25 k-points, bands at 39 k-points): 11 s on 16 vCPUs (Intel Xeon).", "r²SCAN single point with band energies (15 atoms, 25 k-points, bands at 3 k-points): 17 s on 4 vCPUs (Intel Xeon).", "r²SCAN+SOC single point with band energies (15 atoms, 25 k-points, with a search for the band edges over many further k-points): 15 s on 16 vCPUs (Intel Xeon).", "Together these used 15 vCPU-minutes.", "Of these, the runs added for a study of the band edges with spin–orbit coupling (methods run: r²SCAN, r²SCAN+SOC) used 10 vCPU-minutes.", "A calculation may also rest on runs that weren't added for it."]}}